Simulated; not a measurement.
{"formula": "ZrVO4F", "space_group": "C2/m", "property": "Seebeck coefficient against doping and temperature", "of": {"carriers": "holes"}, "method": {"name": "Boltzmann equation at a constant relaxation time, on HSE06's bands with spin–orbit coupling, as our own script fitted them to its levels and r²SCAN's", "program": "The DFT code and BoltzTraP2 26.3.1", "known_error": "In our only tests with gaps over 1 eV in r²SCAN, on three oxides and TiCoSb, whose gaps reach 2.2 eV, it fell short of all 14 measured coefficients, typically by a third."}, "notes": ["BoltzTraP2 interpolated the bands from 138 k-points that symmetry leaves distinct, and misses further points near the edges by about 1 meV.", "Each mass is that of one parabolic band with as many holes and the same conductivity or Seebeck coefficient.", "While one sign of carrier conducts, the coefficient depends on how the relaxation time changes with energy, and not on its length. The second set of values has scattering in proportion to the density of states, which in doped crystals missed measurements by more, nearly always falling short, and sometimes had the wrong sign.", "Doping only moves the Fermi level in the static crystal's bands, which is crude at 10²¹ per cm³. Phonon drag and polarons are left out, and whether the crystal can be so doped or so heated isn't calculated.", "The remaining notes are on the crystal's structure and ground state.", "In our tests on thirteen oxides of pentavalent V, the gap in r²SCAN was from 13% narrower than the measured one to 30% wider, and more often wider."], "caution": "Some of these results are doubtful; see the notes after them.", "structure": {"cell": {"a": 9.01, "b": 6.784, "c": 6.507, "beta": 108.56}, "sites": [["Zr", "4i", 0.2148, 0, 0.1036], ["V", "4i", 0.3476, 0, 0.71], ["O", "4i", 0.252, 0, 0.4448], ["O", "4i", 0.4578, 0, 0.2356], ["O", "8j", 0.2061, 0.3087, 0.1509], ["F", "4i", 0.0165, 0, 0.8296]], "relaxed_in": "r²SCAN", "starting_structure": "a calculated one from the Alexandria database"}, "values": {"net_doping_per_cm3": [1e+18, 1e+19, 1e+20, 1e+21], "seebeck_coefficient_microvolt_per_K": {"300 K": [772, 573, 375, 176], "600 K": [801, 603, 404, 201], "900 K": [814, 616, 417, 214]}, "seebeck_coefficient_with_scattering_by_density_of_states_microvolt_per_K": {"300 K": [762, 564, 367, 180], "600 K": [809, 611, 412, 211], "900 K": [826, 628, 429, 227]}, "seebeck_coefficient_by_axis_microvolt_per_K": {"best conducting": {"300 K": [785, 587, 388, 190], "600 K": [810, 612, 413, 209], "900 K": [814, 616, 417, 212]}, "second": {"300 K": [734, 536, 337, 130], "600 K": [760, 561, 362, 156], "900 K": [786, 588, 389, 188]}, "third": {"300 K": [779, 581, 383, 189], "600 K": [854, 658, 460, 267], "900 K": [1000, 804, 606, 418]}}, "conductivity_over_relaxation_time_1e18_per_ohm_m_s": {"300 K": [0.0041, 0.041, 0.41, 3.8], "600 K": [0.0031, 0.031, 0.31, 2.9], "900 K": [0.0024, 0.024, 0.24, 2.3]}, "conductivity_over_relaxation_time_by_axis_1e18_per_ohm_m_s": {"best conducting": {"300 K": [0.0089, 0.089, 0.89, 8.7], "600 K": [0.0074, 0.074, 0.73, 7.1], "900 K": [0.006, 0.059, 0.59, 5.6]}, "second": {"300 K": [0.0032, 0.032, 0.32, 2.6], "600 K": [0.0017, 0.017, 0.17, 1.5], "900 K": [0.0011, 0.011, 0.11, 1.0]}, "third": {"300 K": [0.00014, 0.0014, 0.014, 0.14], "600 K": [0.00012, 0.0012, 0.012, 0.12], "900 K": [0.00017, 0.0017, 0.017, 0.18]}}, "fermi_level_below_the_valence_band_top_eV": {"300 K": [-0.18, -0.12, -0.06, 0.01], "600 K": [-0.4, -0.28, -0.16, -0.03], "900 K": [-0.63, -0.46, -0.28, -0.09]}, "conductivity_mass_in_electron_masses": {"300 K": [6.9, 6.9, 6.9, 7.4], "600 K": [9.2, 9.2, 9.2, 9.8], "900 K": [12, 12, 12, 12]}, "seebeck_mass_in_electron_masses": {"300 K": [8.6, 8.6, 8.6, 7.8], "600 K": [5.4, 5.4, 5.4, 4.8], "900 K": [4.0, 4.0, 4.0, 3.6]}, "highest_power_factor_over_relaxation_time_1e10_W_per_m_K2_s": {"300 K": 12, "600 K": 12, "900 K": 10}, "doping_at_that_power_factor_per_cm3": {"300 K": 9e+20, "600 K": 1e+21, "900 K": 1e+21}, "seebeck_coefficient_at_that_power_factor_microvolt_per_K": {"300 K": 186, "600 K": 201, "900 K": 214}, "gap_of_these_bands_eV": 4.17}, "ground_state": {"method": "r²SCAN", "program": "dft", "energy_above_hull_meV_per_atom": 0, "magnetic_order": "none"}, "notes_on_the_results": {"notes": ["The holes are so heavy that they may hop rather than move in bands, which the calculation assumes.", "The bands are r²SCAN's, corrected by a fit to HSE06's own levels at 40 k-points. Near the edges the fit misses a point that is left out of it by about 3 meV, on average.", "The bands have a gap of 4.17 eV, against a gap of 3.06 eV in r²SCAN with spin–orbit coupling.", "Within 0.3 eV of their top, the valence bands have maxima at Γ (one valley) and at the zone-boundary point k = (0, 0, 0.5) (one valley, 0.29 eV lower). Here k is in the reciprocal axes of the conventional cell. Valleys with a barrier of under 15 meV between them count as one.", "The values without an axis are for grains of all orientations side by side. In so low a symmetry the axes are the conductivity's principal ones, which are found anew at each doping and temperature. It can conduct under 5% as well along the third as it does at best, so the coefficient there is of little use.", "The highest power factor is sought among the dopings of 10¹⁷ to 10²¹ per cm³ that give the coefficient the carriers' own sign, and leave the Fermi level within 0.5 eV of the gap. At 600 and 900 K it is still rising at one of those limits."]}, "run_times": {"this_property": ["r²SCAN+SOC single point with band energies, 4 runs (14 atoms, 48 k-points): from 6 s (bands at 6 k-points) to 19 s (bands at 113 k-points) on 16 vCPUs (AMD EPYC), summing to 48 s.", "Gaussian-process model of a hybrid's correction to the bands, 3 runs: 1 to 2 s each on 4 vCPUs (AMD EPYC), summing to 5 s.", "HSE06+SOC single point with band energies, 2 runs (14 atoms, 3×3×3 k-mesh, light settings): 73 s (bands at 12 k-points) and 74 s (bands at 18 k-points) on 16 vCPUs.", "BoltzTraP2, band interpolation and Boltzmann transport (14 atoms, 10 bands, 138 irreducible k-points): 5 s on 4 vCPUs (AMD EPYC).", "BoltzTraP2, band interpolation and search for valleys (14 atoms, 10 bands, 138 irreducible k-points): 3 s on 4 vCPUs (AMD EPYC).", "Together these used 53 vCPU-minutes."]}}